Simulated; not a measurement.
{"formula": "YRh3B2", "space_group": "P6/mmm", "property": "Bader charges", "method": {"name": "r²SCAN, with Bader's analysis of the density", "program": "our DFT code", "known_error": "In our tests on over 100 crystals, our DFT code's and VASP's mean charges of an element differed by 0.01 e in the median, and by about 0.3 e at most, in perchlorates, where our DFT code's match a calculation with all the electrons."}, "notes": ["A Bader charge is not an oxidation state: in a salt it's usually smaller, and in an alloy it also counts how the atoms share the space.", "Our own script averages the atoms' charges, and gives any maximum of the density on a bond between two like atoms of a non-metal or metalloid to those atoms.", "Electrons between the atoms, as in an electride, count as an atom's unless the density has a maximum there."], "structure": {"cell": {"a": 5.394, "c": 3.115}, "sites": [["Y", "1a", 0, 0, 0], ["Rh", "3g", 0.5, 0, 0.5], ["B", "2c", "1/3", "2/3", 0]], "relaxed_in": "r²SCAN", "starting_structure": "a calculated one from the Materials Project"}, "values": {"mean_charges_e": {"Y": 1.75, "Rh": -0.51, "B": -0.1}, "mean_basin_volumes_Å3": {"Y": 14.0, "Rh": 16.2, "B": 7.9}}, "ground_state": {"method": "r²SCAN", "program": "our DFT code", "energy_above_hull_meV_per_atom": 2, "magnetic_order": "none"}, "run_times": {"this_property": ["Our DFT code, r²SCAN single point with Bader charges (6 atoms, 1,296 k-points): 22 s on 4 vCPUs (Intel Xeon)."]}}